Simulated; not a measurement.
{"formula": "Ba6SbP2I3", "space_group": "C2/m", "property": "relaxed structure and formation energy", "method": {"name": "r²SCAN+rVV10", "program": "dft"}, "notes": ["A learned potential took the relaxation's first steps, and DFT finished it. No distortion of lower symmetry was looked for, except any that an order of spins or orbitals brings, so the crystal may be unstable against one.", "The values with spin–orbit coupling rest on a further run, with no atom moved. All the others leave it out.", "The hull is built from a list of measured and predicted phases of these elements, in the same method. Most of those were relaxed by a learned potential and then loosely by DFT, which in a few left the potential's cell as it was.", "A label such as Ba1 counts that element's sites, in the structure's order.", "Our list of phases has no other structure of this formula, so none was compared.", "The gap in r²SCAN+rVV10 is typically 20 to 30% too narrow, by our tests."], "structure": {"cell": {"a": 8.37, "b": 14.497, "c": 8.704, "beta": 108.75}, "sites": [["Ba", "4i", 0.2815, 0, 0.7947], ["Ba", "8j", 0.2441, 0.1752, 0.2064], ["Sb", "2a", 0, 0, 0], ["P", "4g", 0, 0.333, 0], ["I", "2d", 0, 0.5, 0.5], ["I", "4h", 0, 0.1624, 0.5]], "relaxed_in": "r²SCAN+rVV10", "before_relaxation": {"source": "a calculated one from the Alexandria database", "space_group": "C2/m", "cell": {"a": 8.442, "b": 14.619, "c": 8.895, "beta": 108.48}, "sites": [["Ba", "4i", 0.2833, 0, 0.7968], ["Ba", "8j", 0.2436, 0.1757, 0.2035], ["Sb", "2a", 0, 0, 0], ["P", "4g", 0, 0.3332, 0], ["I", "2d", 0, 0.5, 0.5], ["I", "4h", 0, 0.1637, 0.5]]}}, "values": {"formation_energy_eV_per_atom": -1.691, "energy_above_hull_meV_per_atom": 6, "cohesive_energy_eV_per_atom": 3.99, "band_gap_eV": 1.34, "gap_is_direct": true, "least_direct_gap_eV": 1.34, "density_g_per_cm3": 4.61, "volume_Å3_per_atom": 41.67, "magnetic_order": "none", "formation_energy_with_spin_orbit_eV_per_atom": -1.685, "band_gap_with_spin_orbit_eV": 1.26, "least_direct_gap_with_spin_orbit_eV": 1.26, "dimensions_of_bonding": 3, "is_polar": false, "nearest_neighbours_Å": {"Ba–P": 3.21, "Ba–Sb": 3.38, "Ba–I": 3.6}, "neighbours": {"Ba1": "2 P at 3.21 Å, 1 Sb at 3.38 Å and 3 I (1 at 3.60 and 2 at 3.71 Å)", "Ba2": "2 P at 3.21 Å, 1 Sb at 3.39 Å and 3 I (1 at 3.63 and 2 at 3.75 Å)", "Sb": "6 Ba (2 at 3.38 and 4 at 3.39 Å) [octahedron, angles 83 to 97°]", "P": "6 Ba at 3.21 Å", "I1": "6 Ba (2 at 3.60 and 4 at 3.75 Å)", "I2": "6 Ba (2 at 3.63, 2 at 3.71 and 2 at 3.75 Å)"}, "lowest_mixture_of_other_formulas": [{"formula": "Ba2PI", "space_group": "R-3m", "share_of_atoms": 0.667, "formation_energy_eV_per_atom": -1.711, "structure_is_by_analogy": true}, {"formula": "Ba2SbI", "space_group": "R-3m", "share_of_atoms": 0.333, "formation_energy_eV_per_atom": -1.67, "structure_is_from": "OQMD"}], "energy_above_that_mixture_meV_per_atom": 6}, "notes_on_the_results": {"notes": ["Through its 2 P and 3 I, each Ba shares edges with 8 Ba, and corners with 9 Ba (Ba–P/I–Ba 85 to 180°). That count leaves out Sb.", "The formation energy is relative to bcc Ba, rhombohedral Sb, black P (measured enthalpies usually start from red P or else from white P, which lies higher) and solid I₂.", "No moments survive from a start with parallel spins.", "The band gap is direct, at the zone-boundary point k = (0, 1, 0). The conduction bands are as low at the zone-boundary point k = (0.5, 0.5, −0.5), to within 0.01 eV. Here k is in the reciprocal axes of the conventional cell."], "on_the_method": {"known_error": "On compounds with a large volume per atom in our tests, it missed measured formation enthalpies by 0.06 eV per atom and volumes by 1.7% on average. Its competing phases and elements may have used any of our builds. Put on one zero, their energies agreed within 0.13 meV per atom in nine of ten, but about one magnetic run in fifty ended in another state."}}, "run_times": {"relaxation_and_ground_state": ["The learned potential PET-MAD, first guess at the structure, which DFT may not use (12 atoms): 9 s on 4 vCPUs (AMD EPYC).", "r²SCAN+rVV10 single point, 2 runs (12 atoms): 19 s (16 k-points) and 38 s (3×3×3 k-mesh, spin-polarised) on 4 vCPUs (Intel Xeon).", "r²SCAN+rVV10 relaxation, 2 runs (12 atoms): 8 s (84 k-points, 2 steps) and 12 s (3×3×3 k-mesh, 5 steps) on 16 vCPUs.", "r²SCAN+rVV10 single point with band energies, 3 runs (12 atoms, 3×3×3 k-mesh): from 15 s (bands at 54 k-points) to 21 s (bands at 49 k-points) on 16 vCPUs (Intel Xeon), summing to 55 s.", "r²SCAN+rVV10+SOC single point with band energies (12 atoms, 16 k-points, bands at 10 k-points): 7 s on 16 vCPUs (AMD EPYC).", "Together these used 26 vCPU-minutes."]}}